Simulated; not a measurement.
{"formula": "Ca3Ni4Si2", "space_group": "C2/m", "property": "Bader charges", "method": {"name": "r²SCAN, with Bader's analysis of the density", "program": "our DFT code", "known_error": "In our tests on over 100 crystals, our DFT code's and VASP's mean charges of an element differed by 0.01 e in the median, and by about 0.3 e at most, in perchlorates, where our DFT code's match a calculation with all the electrons."}, "notes": ["Sites are numbered by element in the order of the structure's list, and are given only where an element's atoms differ by 0.05 e or more.", "A Bader charge is not an oxidation state: in a salt it's usually smaller, and in an alloy it also counts how the atoms share the space.", "Our own script averages the atoms' charges, and gives any maximum of the density on a bond between two like atoms of a non-metal or metalloid to those atoms.", "Electrons between the atoms, as in an electride, count as an atom's unless the density has a maximum there."], "structure": {"cell": {"a": 10.245, "b": 3.961, "c": 8.055, "beta": 103.2}, "sites": [["Ca", "2a", 0, 0, 0], ["Ca", "4i", 0.3808, 0, 0.6158], ["Ni", "4i", 0.0968, 0, 0.6463], ["Ni", "4i", 0.2606, 0, 0.916], ["Si", "4i", 0.3186, 0, 0.2133]], "relaxed_in": "r²SCAN", "starting_structure": "a calculated one from the Alexandria database"}, "values": {"mean_charges_e": {"Ca": 1.33, "Ni": -0.81, "Si": -0.38}, "charges_of_unlike_sites_e": {"Ca1": 1.38, "Ca2": 1.31, "Ni1": -0.93, "Ni2": -0.69}, "mean_basin_volumes_Å3": {"Ca": 14.2, "Ni": 18.7, "Si": 20.8}}, "ground_state": {"method": "r²SCAN", "program": "our DFT code", "energy_above_hull_meV_per_atom": 3, "magnetic_order": "none"}, "run_times": {"this_property": ["Our DFT code, r²SCAN single point with Bader charges (9 atoms, 648 k-points): 17 s on 16 vCPUs (AMD EPYC)."]}}